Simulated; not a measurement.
{"formula": "C8H8OS", "space_group": "P2_1/c", "property": "electric field gradients and quadrupole couplings", "method": {"name": "r²SCAN+rVV10", "program": "dft", "known_error": "In our tests on 74 crystals, 83 quadrupole couplings of various elements lay typically 10% from the measured ones, and within 25% four times in five, though small ones can be far off."}, "notes": ["The gradients are for atoms at rest. Vzz is the tensor's principal value of largest size. A coupling is the size of eQVzz/h, for the isotope's tabulated quadrupole moment Q (Stone, IAEA, INDC(NDS)-0833, 2021). A site's number counts its element's sites in the structure's order.", "Our tests had no ²H. Where water or a CH₃, NH₃ or NH₄ group turns, a measured coupling is an average, and can be far smaller.", "The remaining notes are on the crystal's structure and ground state.", "In a crystal of molecules, the gap in r²SCAN+rVV10 was typically 35 to 45% narrower than by G₀W₀ in our tests."], "caution": "Some of these results are doubtful; see the notes after them.", "structure": {"cell": {"a": 7.846, "b": 8.108, "c": 11.632, "beta": 110.73}, "sites": [["C", "4e", 0.0906, 0.1022, 0.4021], ["C", "4e", 0.2103, 0.0552, 0.9744], ["C", "4e", 0.2383, 0.0989, 0.8679], ["C", "4e", 0.2447, 0.5949, 0.5392], ["C", "4e", 0.3161, 0.7394, 0.5142], ["C", "4e", 0.3216, 0.0011, 0.7954], ["C", "4e", 0.381, 0.732, 0.9178], ["C", "4e", 0.3869, 0.6642, 0.3266], ["H", "4e", -0.0338, 0.1617, 0.4024], ["H", "4e", 0.0569, 0.5217, 0.8643], ["H", "4e", 0.1547, 0.1495, 0.0171], ["H", "4e", 0.1892, 0.0941, 0.4957], ["H", "4e", 0.2106, 0.5937, 0.6221], ["H", "4e", 0.3293, 0.6583, 0.077], ["H", "4e", 0.44, 0.6109, 0.9162], ["H", "4e", 0.4548, 0.7124, 0.2671], ["O", "4e", 0.3369, 0.0685, 0.7027], ["S", "4e", 0.1837, 0.2066, 0.3011]], "relaxed_in": "r²SCAN+rVV10", "starting_structure": "a measured one from the Crystallography Open Database"}, "values": {"sites": {"C1": {"Vzz_1e21_V_per_m2": 2.55, "asymmetry": 0.14}, "C2": {"Vzz_1e21_V_per_m2": 2.93, "asymmetry": 0.21}, "C3": {"Vzz_1e21_V_per_m2": -2.58, "asymmetry": 0.62}, "C4": {"Vzz_1e21_V_per_m2": 3.23, "asymmetry": 0.24}, "C5": {"Vzz_1e21_V_per_m2": 3.2, "asymmetry": 0.16}, "C6": {"Vzz_1e21_V_per_m2": 3.57, "asymmetry": 0.31}, "C7": {"Vzz_1e21_V_per_m2": 3.8, "asymmetry": 0.07}, "C8": {"Vzz_1e21_V_per_m2": 3.1, "asymmetry": 0.34}, "H1": {"Vzz_1e21_V_per_m2": 2.82, "asymmetry": 0.02, "isotope": "2H", "quadrupole_coupling_size_MHz": 0.195, "highest_NQR_line_MHz": 0.147}, "H2": {"Vzz_1e21_V_per_m2": 2.76, "asymmetry": 0.04, "isotope": "2H", "quadrupole_coupling_size_MHz": 0.191, "highest_NQR_line_MHz": 0.145}, "H3": {"Vzz_1e21_V_per_m2": 2.79, "asymmetry": 0.09, "isotope": "2H", "quadrupole_coupling_size_MHz": 0.193, "highest_NQR_line_MHz": 0.149}, "H4": {"Vzz_1e21_V_per_m2": 2.64, "asymmetry": 0.02, "isotope": "2H", "quadrupole_coupling_size_MHz": 0.183, "highest_NQR_line_MHz": 0.138}, "H5": {"Vzz_1e21_V_per_m2": 2.8, "asymmetry": 0.07, "isotope": "2H", "quadrupole_coupling_size_MHz": 0.193, "highest_NQR_line_MHz": 0.149}, "H6": {"Vzz_1e21_V_per_m2": 2.68, "asymmetry": 0.08, "isotope": "2H", "quadrupole_coupling_size_MHz": 0.185, "highest_NQR_line_MHz": 0.143}, "H7": {"Vzz_1e21_V_per_m2": 2.77, "asymmetry": 0.05, "isotope": "2H", "quadrupole_coupling_size_MHz": 0.191, "highest_NQR_line_MHz": 0.146}, "H8": {"Vzz_1e21_V_per_m2": 2.76, "asymmetry": 0.05, "isotope": "2H", "quadrupole_coupling_size_MHz": 0.19, "highest_NQR_line_MHz": 0.145}, "O": {"Vzz_1e21_V_per_m2": -15.6, "asymmetry": 0.18, "Vzz_axis": "at 90° to its shortest bond (to C)", "isotope": "17O", "quadrupole_coupling_size_MHz": 9.64, "highest_NQR_line_MHz": 2.87}, "S": {"Vzz_1e21_V_per_m2": 18.5, "asymmetry": 1.0, "isotope": "33S", "quadrupole_coupling_size_MHz": 31.1, "highest_NQR_line_MHz": 17.9}}}, "ground_state": {"method": "r²SCAN+rVV10", "program": "dft", "energy_above_hull_meV_per_atom": 213, "magnetic_order": "none"}, "notes_on_the_results": {"notes": ["By Löwdin's projections, O's p orbital along the axis of Vzz holds 1.85 electrons, and the two across it 1.47 each on average. These counts move charge from anions to cations, so they compare only between sites with like neighbours, and to about 0.03 electron. In our tests such counts followed large changes of a gradient, but not always those of about 10%.", "Where the asymmetry is near 1, Vzz's sign and axis say little.", "The remaining notes are on the crystal's structure and ground state.", "Its volume ends 5% smaller than in the measured structure from which it began. The calculation leaves out thermal and zero-point expansion."]}, "run_times": {"this_property": ["r²SCAN+rVV10 single point with electric field gradients (72 atoms, 60 k-points): 15 s on 16 vCPUs (AMD EPYC).", "r²SCAN+rVV10 single point (72 atoms, 60 k-points): 45 s on 16 vCPUs (Intel Xeon).", "Together these used 16 vCPU-minutes."]}}